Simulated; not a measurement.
{"formula": "Rb2KBiF6", "space_group": "Fm-3m", "property": "Seebeck coefficient against doping and temperature", "of": {"carriers": "holes"}, "method": {"name": "Boltzmann equation at a constant relaxation time, on HSE06's bands with spin–orbit coupling, as our own script fitted them to its levels and r²SCAN's", "program": "The DFT code and BoltzTraP2 26.3.1", "known_error": "In our only tests with gaps over 1 eV in r²SCAN, on three oxides and TiCoSb, whose gaps reach 2.2 eV, it fell short of all 14 measured coefficients, typically by a third."}, "notes": ["BoltzTraP2 interpolated the bands from 28 k-points that symmetry leaves distinct, and misses further points near the edges by about 1 meV.", "Each mass is that of one parabolic band with as many holes and the same conductivity or Seebeck coefficient.", "While one sign of carrier conducts, the coefficient depends on how the relaxation time changes with energy, and not on its length. The second set of values has scattering in proportion to the density of states, which in doped crystals missed measurements by more, nearly always falling short, and sometimes had the wrong sign.", "The highest power factor is sought among the dopings of 10¹⁷ to 10²¹ per cm³ that give the coefficient the carriers' own sign, and leave the Fermi level within 0.5 eV of the gap.", "Doping only moves the Fermi level in the static crystal's bands, which is crude at 10²¹ per cm³. Phonon drag and polarons are left out, and whether the crystal can be so doped or so heated isn't calculated.", "The remaining notes are on the crystal's structure and ground state.", "A real form can lie above another if it is made at high pressure or temperature. DFT can also misrank two forms, as r²SCAN puts rutile above anatase, and hcp Co above bcc.", "Without spin–orbit coupling, the gap in r²SCAN of a compound of Pb, Bi or Po can be far wider than the real one, as it is in PbTe and Bi₂Te₃.", "With spin–orbit coupling a gap in r²SCAN is usually too narrow, so it needn't be nearer the real one than the gap without."], "values": {"net_doping_per_cm3": [1e+18, 1e+19, 1e+20, 1e+21], "seebeck_coefficient_microvolt_per_K": {"300 K": [718, 520, 324, 138], "600 K": [772, 573, 375, 174], "900 K": [786, 588, 389, 185]}, "seebeck_coefficient_with_scattering_by_density_of_states_microvolt_per_K": {"300 K": [655, 457, 262, 93], "600 K": [760, 562, 365, 180], "900 K": [806, 608, 410, 217]}, "conductivity_over_relaxation_time_1e18_per_ohm_m_s": {"300 K": [0.009, 0.089, 0.88, 7.4], "600 K": [0.0057, 0.057, 0.57, 5.1], "900 K": [0.0042, 0.042, 0.42, 3.8]}, "fermi_level_below_the_valence_band_top_eV": {"300 K": [-0.16, -0.1, -0.04, 0.04], "600 K": [-0.37, -0.25, -0.13, 0.0], "900 K": [-0.6, -0.42, -0.24, -0.05]}, "conductivity_mass_in_electron_masses": {"300 K": [3.1, 3.1, 3.2, 3.8], "600 K": [4.9, 4.9, 5.0, 5.6], "900 K": [6.6, 6.6, 6.7, 7.4]}, "seebeck_mass_in_electron_masses": {"300 K": [5.7, 5.7, 5.7, 5.4], "600 K": [4.3, 4.3, 4.3, 3.8], "900 K": [3.2, 3.2, 3.2, 2.8]}, "highest_power_factor_over_relaxation_time_1e10_W_per_m_K2_s": {"300 K": 15, "600 K": 16, "900 K": 13}, "doping_at_that_power_factor_per_cm3": {"300 K": 6e+20, "600 K": 8e+20, "900 K": 8e+20}, "seebeck_coefficient_at_that_power_factor_microvolt_per_K": {"300 K": 174, "600 K": 195, "900 K": 203}, "gap_of_these_bands_eV": 5.42}, "structure": {"cell": {"a": 9.486}, "sites": [["Rb", "8c", 0.25, 0.25, 0.25], ["K", "4a", 0, 0, 0], ["Bi", "4b", 0.5, 0.5, 0.5], ["F", "24e", 0.2633, 0, 0]], "relaxed_in": "r²SCAN", "starting_structure": "a measured one from the Crystallography Open Database"}, "ground_state": {"method": "r²SCAN", "program": "dft", "energy_above_hull_meV_per_atom": 50, "magnetic_order": "none"}, "notes_on_the_results": {"notes": ["The bands are r²SCAN's, corrected by a fit to HSE06's own levels at 29 k-points. Near the edges the fit misses a point that is left out of it by about 1 meV, on average.", "The bands have a gap of 5.42 eV, against a gap of 4.53 eV in r²SCAN with spin–orbit coupling.", "Within 0.3 eV of their top, the valence bands have maxima at L (4 valleys). Valleys with a barrier of under 15 meV between them count as one.", "The remaining notes are on the crystal's structure and ground state.", "Another structure of this formula, one from Alexandria in space group P2_1/c, lies 43 meV per atom below the crystal."]}, "run_times": {"this_property": ["r²SCAN+SOC single point with band energies, 2 runs (10 atoms, 4×4×4 k-mesh): 9 s (bands at 16 k-points) and 17 s (bands at 48 k-points) on 16 vCPUs (AMD EPYC).", "r²SCAN+SOC single point with band energies (10 atoms, 4×4×4 k-mesh, bands at 3 k-points): 9 s on 4 vCPUs (AMD EPYC).", "Gaussian-process model of a hybrid's correction to the bands, 2 runs: 1 to 2 s each on 4 vCPUs (AMD EPYC).", "HSE06+SOC single point with band energies (10 atoms, 16 k-points, bands at 26 k-points, light settings): 66 s on 16 vCPUs (Intel Xeon).", "BoltzTraP2, band interpolation and Boltzmann transport (10 atoms, 3 bands, 28 irreducible k-points): 3 s on 4 vCPUs (AMD EPYC).", "BoltzTraP2, band interpolation and search for valleys (10 atoms, 3 bands, 28 irreducible k-points): 2 s on 4 vCPUs (AMD EPYC).", "Together these used 26 vCPU-minutes."]}}